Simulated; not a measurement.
{"formula": "Ba2Ti2Fe2As4O", "space_group": "I4/mmm", "property": "surface energy and work function", "of": {"face": "(0 0 1)", "terminations": ["half a plane of Ba, with As at 1.90 Å and Ti2O at 3.68 Å beneath it as cut", "half a plane of Ba, with As at 1.92 Å and 2 Fe at 3.29 Å beneath it as cut"]}, "method": {"name": "r²SCAN on a slab", "program": "dft", "known_error": "In our r²SCAN tests on four faces of Fe and Ni, work functions were 0.25 to 1.0 eV too low, and Fe's mean surface energy matched measurement; other magnets' are untested."}, "notes": ["Those differ slightly, which adds to the error of any difference between the runs, and can by itself fail a check.", "The slab was started in the crystal's magnetic order, and no other was tried at the face.", "The surface stress is rough: in our test on one face of a metal, it went from 0.8 to 1.9 N/m with the mesh and the thickness.", "The moments are sizes, for each element's outermost atoms, however deep those lie. Each is within a sphere whose radius is about 0.4 of its atom's shortest bond, so a change in that bond at the face changes the value by that alone.", "The cut leaves half of one plane on each side, and a face that ends in a whole plane can have very different values.", "The cut breaks 24.5 Ba–As (3.42 to 3.46 Å) and 3.1 Ba–O (3.68 Å) bonds per nm², for the two new faces together.", "The slab's two sides differ, so its energy and stress are their means, and any pair of numbers is in the order of the terminations.", "The slab is bare and stoichiometric. A learned potential (PET-OMat) chose its cut and starting positions, from which r²SCAN relaxed it, with its middle held. A reconstruction may have been missed, and no other thickness was tried.", "The remaining notes are on the crystal's structure and ground state.", "In square sheets of Fe in tetrahedra, r²SCAN gives moments that are too large, and often a gap. Real crystals with such sheets are mostly metals, with smaller moments or, as in FeSe and LiFeAs, no magnetic order.", "r²SCAN can give a metal moments that are too large, or that the real one lacks, and can choose the wrong order."], "caution": "Some of these results are doubtful; see the notes after them.", "values": {"mean_surface_energy_J_per_m2": 0.65, "work_function_eV": [1.11, 1.05], "mean_tensile_surface_stress_averaged_over_directions_N_per_m": -0.1, "outer_atoms_move_out_from_slab_middle_A": [{"Ba": -0.55}, {"Ba": -0.48}], "moment_within_spheres_of_topmost_atoms_μB": [{"Ti": 0.4, "Fe": 2.92}, {"Ti": 0.4, "Fe": 2.92}], "their_moment_within_spheres_in_the_crystal_μB": [{"Ti": 0.38, "Fe": 2.9}, {"Ti": 0.38, "Fe": 2.9}]}, "structure": {"cell": {"a": 4.043, "c": 27.907}, "sites": [["Ba", "4e", 0, 0, 0.132], ["Ti", "4c", 0, 0.5, 0], ["Fe", "4d", 0, 0.5, 0.25], ["As", "4e", 0, 0, 0.2991], ["As", "4e", 0, 0, 0.4362], ["O", "2a", 0, 0, 0]], "relaxed_in": "r²SCAN", "starting_structure": "a measured one from the Crystallography Open Database", "slab": {"atoms": 22, "thickness_A": 14.0, "surface_cell": {"a": 5.76, "b": 5.68, "gamma": 90.0}}}, "ground_state": {"method": "r²SCAN", "program": "dft", "energy_above_hull_meV_per_atom": 1, "magnetic_order": "ferrimagnetic"}, "notes_on_the_results": {"notes": ["A work function as low as this is doubtful, and the real one is probably higher.", "The remaining notes are on the crystal's structure and ground state.", "In its magnetic order, a distortion strains the crystal by up to 0.7%, which is averaged out in the structure that is given."]}, "run_times": {"this_property": ["The learned potential PET-OMat, first guess at the structure, which DFT may not use (22 atoms): 10 s on 4 vCPUs (AMD EPYC).", "The learned potential PET-OMat, screening and relaxations of candidate slabs, 3 runs (at most 96 atoms): from 64 s (1 face) to 2.8 min (10 faces) on 16 vCPUs, summing to 5.0 min.", "r²SCAN relaxation in a fixed cell, 3 runs (spin-polarised, cell with vacuum): from 8.3 min (22 atoms, 49 k-points, 4 steps) to 15 h (66 atoms, 15 k-points, 7 steps) on 16 vCPUs (AMD EPYC), summing to 21 h.", "r²SCAN single point (22 atoms, 100 k-points, spin-polarised, cell with vacuum): 6.1 min on 16 vCPUs (AMD EPYC).", "r²SCAN single point, 3 runs (22 atoms, spin-polarised): from 2.6 min (500 k-points) to 4.0 min (504 k-points) on 16 vCPUs (AMD EPYC), summing to 10 min.", "r²SCAN single point, 2 runs (66 atoms, 28 k-points, spin-polarised, cell with vacuum): 7.5 to 9.5 min each on 32 vCPUs (AMD EPYC).", "r²SCAN relaxation in a fixed cell, unfinished, 2 runs (66 atoms, 15 k-points, spin-polarised, cell with vacuum): 6.9 to 7.2 h each on 16 vCPUs (AMD EPYC).", "r²SCAN relaxation in a fixed cell, with its SCF unconverged (66 atoms, 15 k-points, spin-polarised, cell with vacuum): 2.9 h on 16 vCPUs (AMD EPYC).", "r²SCAN relaxation in a fixed cell, out of memory (66 atoms, 15 k-points, spin-polarised, cell with vacuum): 3 s on 32 vCPUs (AMD EPYC).", "Together these used 617 vCPU-hours.", "These runs were for 5 cuts of its faces together."]}}